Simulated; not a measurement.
{"formula": "Ba4La3F17", "space_group": "P1", "property": "point defect", "of": {"defect": "F vacancy", "site": ["F", "1a", 0.518, -0.0018, 0.8255]}, "method": {"name": "r²SCAN supercell at one k-point, searched from several starting structures in PBEsol, corrected for its size, and set against HSE06's band edges", "program": "VASP 6.6.1, with our DFT code for the band edges and the permittivity, and pydefect 0.10.1 for the correction", "known_error": "Seven anion vacancies' levels were 0.6 eV from measured ones on average; formation energies were 0.5 eV off for Schottky and Frenkel pairs, nearly all in halides, and a like calculation of neutral oxygen vacancies was 0.8 eV off."}, "notes": ["The remaining notes are on the crystal's structure and ground state.", "The gap of a halide in r²SCAN is typically 25 to 35% too narrow, by our tests."], "caution": "Some of these results are doubtful; see the notes after them.", "values": {"host_band_gap_eV": 8.28, "stable_charges": [1, 0], "further_charges_may_be_stable": true, "transition_levels": [{"charges": "+1/0", "above_valence_band_eV": null, "below_conduction_band_eV": null}], "formation_energy_with_fermi_level_at_valence_band_top_eV": {"+1": -6.85, "0": null, "-1": 8.3}, "formation_energy_with_fermi_level_in_mid_gap_eV": -2.71, "growth_for_these_energies": {"favours_the_defect": "most", "chemical_potentials_from_elements_at_0_K_eV": {"F": -6.05}, "in_equilibrium_with": ["elemental La", "solid BaF₂ from the Materials Project"]}, "opposite_growth": {"chemical_potentials_from_elements_at_0_K_eV": {"F": -1.09}, "in_equilibrium_with": ["F₂ gas at 1000 K and 1 bar"], "adds_to_formation_energy_eV": 4.96}, "unpaired_electrons": {"+1": 0, "0": 1}}, "structure": {"cell": {"a": 9.575, "b": 9.58, "c": 9.618, "alpha": 73.19, "beta": 72.69, "gamma": 72.92}, "sites": [["Ba", "1a", 0, 0, 0], ["Ba", "1a", 0.0385, 0.6337, 0.7905], ["Ba", "1a", 0.4296, 0.8388, 0.6953], ["Ba", "1a", 0.4717, 0.473, 0.4725], ["Ba", "1a", 0.6248, 0.7884, 0.0478], ["Ba", "1a", 0.6755, 0.4254, 0.8497], ["Ba", "1a", 0.7802, 0.0441, 0.6344], ["Ba", "1a", 0.8422, 0.6804, 0.425], ["La", "1a", 0.1157, 0.2763, 0.5822], ["La", "1a", 0.1969, 0.8938, 0.3498], ["La", "1a", 0.2624, 0.5638, 0.1227], ["La", "1a", 0.3387, 0.2129, 0.9074], ["La", "1a", 0.5791, 0.1249, 0.2713], ["La", "1a", 0.9097, 0.3534, 0.1942], ["F", "1a", 0.0092, 0.5758, 0.116], ["F", "1a", 0.0648, 0.2899, 0.9604], ["F", "1a", 0.0849, 0.7787, 0.2252], ["F", "1a", 0.1178, 0.0472, 0.5296], ["F", "1a", 0.1815, 0.4914, 0.3946], ["F", "1a", 0.1888, 0.762, 0.9057], ["F", "1a", 0.2053, 0.3045, 0.1642], ["F", "1a", 0.2261, 0.0891, 0.7778], ["F", "1a", 0.2441, 0.3903, 0.6911], ["F", "1a", 0.2735, 0.992, 0.0828], ["F", "1a", 0.2805, 0.7198, 0.5664], ["F", "1a", 0.3502, 0.4618, 0.9009], ["F", "1a", 0.3792, 0.6889, 0.2481], ["F", "1a", 0.3842, 0.199, 0.4781], ["F", "1a", 0.4348, 0.9413, 0.3254], ["F", "1a", 0.4749, 0.6575, 0.9536], ["F", "1a", 0.4844, 0.3915, 0.19], ["F", "1a", 0.518, -0.0018, 0.8255], ["F", "1a", 0.541, 0.149, 0.03], ["F", "1a", 0.5613, 0.2816, 0.7122], ["F", "1a", 0.5984, 0.5975, 0.5995], ["F", "1a", 0.6526, 0.9442, 0.4826], ["F", "1a", 0.6977, 0.2483, 0.3842], ["F", "1a", 0.7101, 0.566, 0.2821], ["F", "1a", 0.7242, 0.748, 0.7438], ["F", "1a", 0.7579, 0.9072, 0.1907], ["F", "1a", 0.7814, 0.2275, 0.0888], ["F", "1a", 0.8076, 0.5287, 0.9924], ["F", "1a", 0.8703, 0.8792, 0.8751], ["F", "1a", 0.8996, 0.1917, 0.7596], ["F", "1a", 0.9351, 0.4864, 0.6631], ["F", "1a", 0.9318, 0.3595, 0.4335], ["F", "1a", 0.9867, 0.0822, 0.2741], ["F", "1a", 0.9857, 0.8138, 0.5294]], "relaxed_in": "r²SCAN", "starting_structure": "a guess, made by putting other elements into another crystal's structure, and relaxing or resizing it with learned potentials"}, "ground_state": {"method": "r²SCAN", "program": "our DFT code", "energy_above_hull_meV_per_atom": 0, "magnetic_order": "none"}, "notes_on_the_results": {"notes": ["Charges from +1 to −1 were calculated, in a supercell of 48 atoms whose images lie 9.6 Å apart. There, at one mean-value k-point, away from Γ, VASP relaxed nine defect structures with PBEsol, and then, with r²SCAN, the best at each charge that the defect held. A relaxation stops, often at its first step in the second functional, once it is predicted to gain under 4 meV more in the first or 8 meV in the second, and that gain is counted. One that runs out of steps may have up to 50 meV left. The size correction (after Kumagai and Oba) uses a static permittivity of 13.8 to 17.8 by axis. Of three sites it is on the one that is lowest at a charge of +1, by 0.01 and 0.57 eV in PBEsol. Its other charges were started only there, and on another site its levels may differ. Of the 34 sites that F has, only three were calculated.", "Aligned by the mean electrostatic potential, HSE06's valence-band top lies 1.00 eV below r²SCAN's, and its conduction-band bottom 0.62 eV above r²SCAN's, whose gap is 6.66 eV with the supercell's settings. Unless it is said below, a deep level stays put while those edges move, so its depth changes by that edge's shift.", "It isn't known whether the defect can turn negative.", "At a charge of +1, one F atom nearby moves 2.6 Å, into the empty site (so that the vacancy is then on that atom's site), and then has 1 La at 2.52 Å, 3 Ba at 2.69 to 2.80 Å and 4 F at 2.75 to 2.96 Å. At a charge of 0 the defect has the localised electron. 100% of its orbital is on one La. The La's 9 bonds to F, of 2.39 to 2.67 Å, lengthen by between 0.12 and 0.35 Å.", "At a charge of −1 it or the atoms near it can rearrange, but the best such structure that was found misses being stable by 0.62 eV where it comes nearest: its nearest La (at first 2.42 Å away) moves about 0.1 Å inwards, its 3 nearest Ba (at first 2.67 to 2.70 Å away) move about 0.05 Å inwards, and its 5 nearest F (at first 2.72 to 2.86 Å away) move about 0.05 Å outwards.", "The following capture's numbers are only for information, and aren't settled, since the energy of one of its two charges isn't. At a charge of 0 the defect can capture a hole from the valence-band top, which frees 6.25 eV. The atoms then move, by 3.3 amu^½ Å in mass-weighted distance, and give 1.73 eV to phonons, so the emission peaks at 4.52 eV. Of that relaxation, 0.64 eV is the correction for the cell's size, mostly for the ions' polarisation beyond it. The motion and its forces are only those within the cell. By the forces that set off that motion, the phonons' mean energy is 42 meV, and so the Huang–Rhys factor is 42. That makes the band 0.63 eV wide at half its height in the cold, and 0.78 eV at 300 K. The two states' parabolas cross 2.9 eV up, which is the classical barrier to capture without light. Any error in HSE06's gap passes into these energies.", "Much of the conduction-band bottom lies on La, whose 4f levels r²SCAN misplaces, so the defect's levels are less sure than usual.", "At a charge of 0 the electron settles on La, whose empty 4f levels r²SCAN puts too low, so that charge's energy and levels aren't settled.", "These numbers aren't settled, and are only for information. With the Fermi level at the valence-band top, the formation energy came out at −0.60 eV at a charge of 0. A localised carrier's energy is from an orbital of the distorted cell without it, and moves with its band edge from r²SCAN to HSE06. Counted from the valence-band top, the runs put the level (+1/0) at 6.25 eV.", "F₂ is taken as no richer than at 1000 K and 1 bar, and all else is at 0 K. With the Fermi level less than 6.85 eV above the valence-band top its energy is below zero, so it would form until it had pushed the Fermi level back.", "At a charge of +1 the vacancy has moved from the site that is named to a neighbouring one, which may be of another kind. Only the nearest neighbours are listed, so longer bonds may be left out. HSE06 often makes so wide a gap too narrow, by a few tenths of an eV or, in the widest, by over 2 eV, so levels may lie further from one edge or both than is given, and one just inside the true gap may be missed. The edges' error also passes into the formation energies of charged states, and of those with a shallow or localised carrier."]}, "run_times": {"this_property": ["Our DFT code, r²SCAN single point (48 atoms, 12 k-points): 8 s on 16 vCPUs (AMD EPYC).", "Our DFT code, HSE06 single point with band energies (48 atoms, 8 k-points, bands at 1 k-point): 7.0 min on 32 vCPUs (Intel Xeon).", "Our DFT code, r²SCAN single point with band energies (48 atoms, 3×3×3 k-mesh, bands at 4 k-points): 21 s on 16 vCPUs (Intel Xeon).", "Our DFT code, r²SCAN DFPT Γ-point phonons, permittivity and Born charges with their ground state (48 atoms, 12 k-points, further k-points of its own for the field's response): 6.0 min on 16 vCPUs (Intel Xeon).", "pydefect, finite-size charge corrections, 11 runs: 2 to 4 s each on 4 vCPUs, summing to 29 s.", "Its runs, timed or not, include those on the perfect crystal, and any on an element, but not those behind its hull of competing phases."]}}